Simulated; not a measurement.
{"material": "amorphous Sb₄₂Ge₂₂Se₃₆", "family": "infrared chalcogenide glasses", "design": {"base": "Sb", "second": "Se", "second_percent": 36, "third": "Ge", "third_percent": 22, "fourth": null, "fourth_percent": 0}, "nominal_atomic_percent": {"Ge": 22.0, "Sb": 42.0, "Se": 36.0}, "method": "One cell of this glass, which learned potentials quenched from the melt and DFT then relaxed. One cell's values scatter about the glass's. The melts were cooled under a load, which was chosen to bring six trial glasses near their measured densities. So fast a quench leaves more disorder than a real glass has, and the composition may really crystallise or unmix. The cells were relaxed in r²SCAN+rVV10 at one k-point, without spin, first by VASP and then more tightly by our DFT code, which moved this cell's atoms by up to 0.09 Å. The density, the neighbours, the spectrum and HSE06's levels are our DFT code's, of the cells as it left them. The moduli, the formation energy and any dielectric constant are VASP's, of the cells as VASP had left them. A cell counts as relaxed if no force is over 0.15 eV/Å. A learned potential proposes how the ions follow a strain or a field, and directions in which it slides are pinned. That can leave one cell's modulus a fifth too high. The moduli are Voigt's averages, an upper bound. Neighbours are counted within 0.4 Å of the sum of their covalent radii but not across four-membered rings, and their means are over the atoms. The mean bond length averages each kind of bond's median. The formation energy is from the elements' crystals and molecules, whose runs had their own cutoff and k-meshes, with no correction. The electrons' responses are plain r²SCAN's. The spectrum is our DFT code's, of independent electrons on a 2×2×2 mesh, with the empty bands raised by HSE06's shift. Tauc's line is fitted where α is 100,000 to 400,000 per cm. The index is at 1550 nm, from that spectrum alone. The index leaves out the defects' absorption, below the Tauc gap or under 0.25 eV in r²SCAN. A nearly gapless cell's index can be a fifth from the others'. In plain r²SCAN this cell's gap is 0.33 eV at Γ, but 0.23 eV on the spectrum's mesh, so a gap at Γ overstates its band gap.", "check_against_measurements": {"summary": "Against measurements on chalcogenide films and glasses, this method's mean error, and its root-mean-square error in a change, were: density 3% low and 4% (32 cases, and 1 with no value); Young's modulus 14% low and 20% (32 cases); index 7% high and 11% (18 cases); dielectric constant κ 4% high and 24% (8 cases, and 2 with no value); Tauc gap 22% low and 29% (27 cases). Over amorphous materials of all sorts, they were 1% high and 2% for 50 bond lengths, and 1% high and 13% for 53 coordination numbers. Between like materials the Tauc gap did no better than predicting no change. There were too few cases to judge dielectric constant κ. No formation energy or thermal conductivity was compared. The check didn't have our DFT code's relaxation, spectra and levels, so the errors with those are untested.", "properties": {"density": {"bar": "met", "least_change_taken_as_resolved": "10%"}, "Young's modulus": {"bar": "missed, with an error in a change of 20%, against a bar of 13% and 44% for predicting no change", "least_change_taken_as_resolved": "22%"}, "refractive index": {"bar": "missed, with an error in a change of 11%, against a bar of 3.5% and 22% for predicting no change", "least_change_taken_as_resolved": "13%"}, "mean bond length": {"bar": "missed, with an error in a change of 2.7% among films, against a bar of 2% and 22% for predicting no change", "least_change_taken_as_resolved": "4%"}, "mean coordination number": {"bar": "missed, with an error in a change of 13% (15% among films), against a bar of 10% and 69% for predicting no change", "least_change_taken_as_resolved": "17%"}}, "failed": {"Tauc gap, between like materials": "an error in a change of 29%, against a bar of 9% and 24% for predicting no change"}}, "atoms_in_the_cell": {"Ge": 22, "Sb": 42, "Se": 36}, "density_g_per_cm3": 5.375, "youngs_modulus_gpa": null, "mean_coordination": 2.9, "mean_bond_length_angstrom": 2.644, "formation_energy_ev_per_atom": -0.045, "refractive_index": 4.321, "tauc_gap_ev": 0.711, "bulk_modulus_gpa": null, "shear_modulus_gpa": null, "hse06_gap_between_levels_at_gamma_ev": 0.521, "failures": ["It gave no response to a field. As VASP had left it, its Born charges missed their sum rule by over 0.1 e an atom, as a stalled run's can, and it is left out."], "structure_from_the_learned_potential": {"cubic_cell_side_angstrom": 14.274, "positions_angstrom": {"Ge": [[5.25, 13.988, 0.875], [6.114, 11.597, 0.842], [1.299, 6.38, 11.686], [0.976, 5.632, 1.263], [8.034, 1.126, 11.195], [8.73, 12.323, 7.337], [13.389, 5.209, 11.881], [9.097, 13.68, 14.016], [2.385, 13.518, 12.997], [10.747, 9.538, 9.352], [5.577, 11.771, 4.558], [4.771, 6.029, 10.293], [0.615, 7.957, 9.882], [6.435, 4.345, 9.749], [11.835, 4.334, 3.777], [12.833, 8.545, 5.888], [10.814, 7.067, 5.993], [8.459, 5.813, 9.485], [8.438, 14.145, 3.026], [5.821, 7.22, 12.18], [13.187, 10.144, 3.931], [9.478, 7.709, 8.099]], "Sb": [[14.164, 1.975, 6.708], [12.962, 2.556, 13.95], [6.354, 2.446, 7.907], [1.796, 5.563, 7.99], [12.811, 12.512, 7.18], [13.725, 12.174, 11.06], [11.425, 11.764, 12.727], [10.563, 12.9, 5.449], [2.43, 12.097, 4.411], [0.387, 6.61, 5.562], [2.212, 7.437, 13.95], [4.118, 9.578, 8.333], [1.761, 3.467, 4.379], [10.794, 7.624, 1.633], [11.745, 13.691, 9.547], [4.704, 5.957, 14.267], [11.06, 10.417, 2.307], [3.561, 3.733, 6.585], [8.018, 9.713, 6.909], [2.368, 8.383, 4.504], [5.411, 5.493, 5.187], [13.879, 12.759, 4.064], [9.487, 11.884, 9.867], [5.352, 9.837, 12.056], [13.227, 6.471, 2.882], [3.779, 2.691, 2.394], [5.761, 7.868, 1.926], [2.905, 0.044, 6.172], [7.814, 4.547, 6.532], [13.951, 13.164, 1.206], [11.111, 1.523, 5.921], [6.748, 13.629, 6.236], [4.603, 12.806, 7.883], [8.579, 2.587, 4.566], [10.488, 4.123, 9.951], [4.615, 0.36, 10.144], [9.097, 7.279, 3.973], [11.234, 8.921, 11.931], [9.301, 4.188, 12.656], [1.038, 14.205, 8.364], [13.129, 9.839, 8.194], [7.846, 10.573, 13.361]], "Se": [[10.007, 1.325, 12.534], [13.542, 2.89, 11.43], [2.519, 1.748, 9.467], [4.737, 6.949, 8.088], [3.904, 0.989, 13.599], [13.837, 8.878, 12.0], [3.366, 12.512, 11.106], [6.783, 3.144, 11.869], [2.889, 4.692, 10.835], [8.23, 6.796, 11.764], [8.654, 1.483, 8.928], [12.393, 2.02, 3.677], [5.848, 9.488, 5.539], [10.517, 14.038, 1.719], [0.304, 0.103, 12.233], [7.301, 0.966, 0.948], [5.986, 3.767, 3.284], [4.384, 9.977, 1.187], [7.44, 11.654, 2.827], [2.006, 12.111, 0.585], [11.759, 4.828, 6.135], [6.378, 10.117, 9.656], [9.675, 9.774, 4.912], [6.945, 13.437, 11.663], [2.606, 9.293, 10.472], [0.697, 9.158, 2.601], [7.945, 8.369, 0.576], [4.349, 0.153, 3.04], [0.984, 3.288, 0.671], [11.976, 6.267, 10.282], [12.952, 10.823, 0.426], [2.764, 5.586, 2.889], [1.718, 10.303, 6.196], [14.135, 3.875, 8.456], [11.967, 5.023, 13.866], [9.569, 4.372, 2.928]]}}, "structure_relaxed_by_dft": {"cubic_cell_side_angstrom": 14.345, "positions_angstrom": {"Ge": [[5.284, 14.11, 0.974], [6.093, 11.735, 0.921], [1.47, 6.38, 11.662], [0.982, 5.646, 1.154], [8.069, 1.173, 11.229], [8.628, 12.326, 7.48], [13.557, 5.248, 12.01], [9.177, 13.745, 13.999], [2.417, 13.568, 13.063], [10.878, 9.543, 9.33], [5.61, 11.845, 4.593], [4.962, 6.12, 10.435], [0.591, 7.948, 9.862], [6.571, 4.4, 9.879], [11.809, 4.167, 3.982], [12.972, 8.503, 5.962], [10.912, 7.047, 6.084], [8.611, 5.823, 9.573], [8.6, 14.155, 2.967], [6.003, 7.326, 12.282], [13.253, 10.001, 3.936], [9.586, 7.696, 8.163]], "Sb": [[14.083, 2.656, 6.811], [13.163, 2.456, 13.895], [6.278, 2.527, 8.037], [2.109, 6.001, 8.024], [12.771, 12.602, 7.147], [13.736, 12.381, 11.111], [11.466, 11.763, 12.771], [10.407, 12.942, 5.564], [2.264, 12.195, 4.321], [0.518, 6.595, 5.669], [2.23, 7.518, 13.946], [4.127, 9.542, 8.382], [1.726, 3.572, 4.557], [10.876, 7.384, 1.717], [11.709, 13.75, 9.559], [4.735, 6.071, 14.32], [11.129, 10.181, 2.312], [3.655, 4.02, 6.581], [8.066, 9.679, 7.0], [2.387, 8.367, 4.446], [5.567, 5.627, 5.132], [13.789, 12.654, 3.973], [9.573, 11.835, 9.967], [5.37, 9.908, 12.095], [13.285, 6.264, 2.952], [3.753, 2.815, 2.508], [5.826, 7.968, 1.881], [2.658, 0.118, 6.088], [7.809, 4.506, 6.619], [13.926, 12.997, 1.078], [10.832, 1.442, 6.167], [6.648, 13.66, 6.382], [4.319, 12.855, 7.786], [8.402, 2.427, 4.704], [10.624, 4.118, 10.032], [4.462, 0.31, 10.037], [9.169, 7.217, 4.075], [11.361, 8.878, 11.903], [9.5, 4.117, 12.78], [0.768, 0.312, 8.212], [13.263, 9.951, 8.173], [7.775, 10.753, 13.435]], "Se": [[10.111, 1.355, 12.522], [13.494, 2.944, 11.368], [2.518, 1.864, 9.338], [5.196, 7.068, 8.234], [3.928, 0.955, 13.716], [13.953, 8.943, 11.966], [3.27, 12.548, 11.125], [6.846, 3.157, 11.963], [3.154, 4.721, 11.044], [8.387, 6.884, 11.823], [8.659, 1.642, 8.959], [12.363, 1.825, 4.054], [5.863, 9.617, 5.681], [10.634, 13.902, 1.621], [0.401, 0.225, 12.272], [7.405, 0.923, 0.95], [6.006, 3.963, 3.147], [4.405, 10.083, 1.296], [7.487, 11.744, 2.874], [1.95, 12.065, 0.491], [11.647, 4.766, 6.361], [6.295, 10.383, 9.711], [9.526, 9.761, 4.86], [7.034, 13.512, 11.579], [2.693, 9.113, 10.526], [0.703, 9.09, 2.554], [8.003, 8.584, 0.552], [4.436, 0.264, 3.143], [1.158, 3.338, 0.34], [12.036, 6.301, 10.462], [12.931, 10.644, 0.39], [2.831, 5.677, 2.709], [1.75, 10.346, 6.113], [0.196, 4.388, 8.692], [12.01, 4.878, 13.966], [9.586, 4.105, 3.057]]}}, "structure_as_vasp_had_left_it": {"cubic_cell_side_angstrom": 14.349, "positions_angstrom": {"Ge": [[5.287, 14.117, 0.949], [6.1, 11.741, 0.906], [1.465, 6.381, 11.692], [0.976, 5.647, 1.184], [8.071, 1.155, 11.226], [8.635, 12.328, 7.463], [13.551, 5.256, 12.055], [9.189, 13.747, 14.012], [2.41, 13.56, 13.051], [10.876, 9.525, 9.329], [5.606, 11.864, 4.575], [4.958, 6.106, 10.446], [0.57, 7.937, 9.88], [6.567, 4.38, 9.882], [11.861, 4.176, 4.005], [12.96, 8.503, 5.951], [10.906, 7.037, 6.083], [8.614, 5.799, 9.577], [8.586, 14.193, 2.961], [6.003, 7.327, 12.285], [13.251, 10.017, 3.933], [9.564, 7.684, 8.157]], "Sb": [[14.095, 2.689, 6.826], [13.163, 2.439, 13.925], [6.264, 2.513, 8.023], [2.099, 6.019, 8.031], [12.786, 12.59, 7.143], [13.734, 12.369, 11.108], [11.446, 11.767, 12.765], [10.423, 12.928, 5.541], [2.262, 12.21, 4.298], [0.51, 6.598, 5.657], [2.23, 7.523, 13.982], [4.101, 9.546, 8.374], [1.81, 3.57, 4.52], [10.854, 7.417, 1.69], [11.712, 13.752, 9.55], [4.748, 6.074, 14.336], [11.106, 10.216, 2.327], [3.687, 4.042, 6.592], [8.043, 9.679, 7.004], [2.388, 8.386, 4.451], [5.616, 5.648, 5.144], [13.784, 12.677, 3.966], [9.576, 11.829, 9.958], [5.353, 9.911, 12.092], [13.273, 6.316, 2.956], [3.834, 2.819, 2.482], [5.845, 7.984, 1.891], [2.637, 0.14, 6.07], [7.842, 4.501, 6.65], [13.92, 13.01, 1.062], [10.889, 1.426, 6.174], [6.652, 13.678, 6.369], [4.309, 12.862, 7.761], [8.447, 2.431, 4.716], [10.63, 4.09, 10.049], [4.466, 0.304, 10.025], [9.161, 7.185, 4.06], [11.34, 8.864, 11.915], [9.484, 4.096, 12.798], [0.751, 0.312, 8.211], [13.274, 9.929, 8.179], [7.777, 10.772, 13.409]], "Se": [[10.12, 1.335, 12.512], [13.517, 2.95, 11.403], [2.518, 1.862, 9.331], [5.178, 7.068, 8.242], [3.911, 0.954, 13.708], [13.937, 8.939, 11.986], [3.27, 12.542, 11.111], [6.842, 3.134, 11.971], [3.147, 4.715, 11.073], [8.387, 6.859, 11.84], [8.659, 1.633, 8.957], [12.429, 1.831, 4.066], [5.835, 9.633, 5.679], [10.64, 13.979, 1.627], [0.393, 0.216, 12.26], [7.398, 0.946, 0.927], [6.072, 3.995, 3.148], [4.409, 10.09, 1.285], [7.496, 11.757, 2.859], [1.939, 12.055, 0.474], [11.669, 4.757, 6.387], [6.273, 10.391, 9.701], [9.504, 9.735, 4.856], [7.032, 13.496, 11.579], [2.676, 9.115, 10.534], [0.705, 9.11, 2.549], [8.009, 8.595, 0.53], [4.451, 0.27, 3.13], [1.149, 3.331, 0.402], [12.024, 6.289, 10.496], [12.91, 10.657, 0.391], [2.827, 5.683, 2.746], [1.741, 10.374, 6.108], [0.206, 4.392, 8.734], [11.996, 4.853, 14.007], [9.642, 4.107, 3.067]]}}, "notes_on_the_results": {"why_null": "Values of youngs_modulus_gpa, bulk_modulus_gpa and shear_modulus_gpa that aren't known to be sound are left out."}, "run_times": ["melt and quench on a learned NEP in LAMMPS, and an anneal on PET-MAD-S 1.6, 6 runs (100 atoms): 1,089 to 1,386 s each on 4 vCPUs (AMD EPYC, Intel Xeon).", "r²SCAN+rVV10 relaxation in our DFT code, 6 runs (100 atoms): 88 to 131 s each on 8 vCPUs (AMD EPYC).", "r²SCAN optical spectrum and HSE06 levels in our DFT code, 6 runs (100 atoms): 113 to 427 s each on 16 vCPUs (AMD EPYC, Intel Xeon)."]}